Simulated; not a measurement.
{"formula": "RbNaS", "space_group": "P4/nmm", "property": "Bader charges", "method": {"name": "r²SCAN+rVV10, with Bader's analysis of the density", "program": "our DFT code", "known_error": "In our tests on over 100 crystals, our DFT code's and VASP's mean charges of an element differed by 0.01 e in the median, and by about 0.3 e at most, in perchlorates, where our DFT code's match a calculation with all the electrons."}, "notes": ["A Bader charge is not an oxidation state: in a salt it's usually smaller, and in an alloy it also counts how the atoms share the space.", "Our own script averages the atoms' charges, and gives any maximum of the density on a bond between two like atoms of a non-metal or metalloid to those atoms.", "The remaining notes are on the crystal's structure and ground state.", "The gap in r²SCAN+rVV10 is typically 20 to 30% too narrow, by our tests."], "caution": "The crystal's structure or ground state is in some doubt; see the notes after the results.", "values": {"mean_charges_e": {"Rb": 0.77, "Na": 0.82, "S": -1.59}, "mean_basin_volumes_Å3": {"Rb": 29.7, "Na": 9.6, "S": 42.3}}, "structure": {"origin_choice": 2, "cell": {"a": 4.664, "c": 7.508}, "sites": [["Rb", "2c", 0.25, 0.25, 0.3509], ["Na", "2a", 0.75, 0.25, 0], ["S", "2c", 0.25, 0.25, 0.7943]], "relaxed_in": "r²SCAN+rVV10", "starting_structure": "a measured one from the Crystallography Open Database"}, "ground_state": {"method": "r²SCAN+rVV10", "program": "our DFT code", "energy_above_hull_meV_per_atom": 0, "magnetic_order": "none"}, "notes_on_the_results": {"notes": ["The remaining notes are on the crystal's structure and ground state.", "Learned potentials relaxed some other structures of this formula and put them higher, and DFT didn't calculate them, so one may still be lower."]}, "run_times": {"this_property": ["Our DFT code, r²SCAN+rVV10 single point with Bader charges (6 atoms, 256 k-points): 8 s on 4 vCPUs (AMD EPYC)."]}}